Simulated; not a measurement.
{"formula": "CaAl5", "space_group": "P6/mmm", "property": "optical response and colour of a metal", "method": {"name": "r²SCAN", "program": "dft", "known_error": "In our tests on 21 metals, its reflectance near 633 nm missed the measured one by 4 percentage points in the median, but by 19 to 28 in copper, TiN and AuAl₂, and in an earlier test by 38 in VN."}, "notes": ["The spectrum is that of independent particles, without local fields or spin–orbit coupling. The free electrons' damping isn't calculated, but taken as 0.1 eV. The transitions between bands are smeared by 0.1 eV, and their lifetimes, which would smooth peaks and dips, are left out.", "A reflectance is a flat surface's at normal incidence, and the colour is that of its mirror reflection in daylight. They and ε are means over polarisations. The film is free-standing and has that mean ε, and the sunlight is AM1.5G. The sphere is far smaller than the wavelength, and a value for a range is a mean over photon energy. The dip is the lowest clear local minimum from 390 to 750 nm, and its place is only rough.", "The lowest plasmon is taken as the first energy at which ε₁ rises through zero with an ε₂ under 2, or under 5 if that zero is sharp. The strongest peak of energy loss can lie far higher. Over 8 eV ε₁ often grazes zero, so the plasmon can be many eV wide, and another zero could have counted. Its energy hasn't been tested against measurement."], "values": {"unscreened_plasma_energy_of_free_electrons_eV": 6.71, "least_unscreened_plasma_energy_over_polarisations_eV": 6.23, "polarisation_of_plasmon_and_onset": "along c", "lowest_plasmon_eV": 13.7, "interband_onset_eV": null, "reflectance_percent": {"450 nm": 75, "550 nm": 72, "633 nm": 71, "650 nm": 72}, "permittivity_at_633_nm": {"ε1": -16, "ε2": 25}, "dip_in_reflectance": {"wavelength_nm": 600, "reflectance_percent": 70}, "interband_ε2": {"0.5 eV": 103, "0.75 eV": 92, "1 eV": 44, "1.25 eV": 31, "1.5 eV": 32, "2 eV": 25, "3 eV": 12, "5 eV": 3.4}, "plasmonic_quality_−ε1/ε2_at_633_nm": 0.61, "colour_CIELAB": {"L*": 88, "a*": -1, "b*": -2, "C*": 3}, "sunlight_absorbed_by_an_opaque_piece_percent": 24, "daylight_through_a_10_nm_film_percent": 14, "width_of_hyperbolic_range_eV": 0.0, "absorption_of_a_small_sphere_in_water_um2_per_um3": {"400 to 700 nm": 9.0, "700 to 1350 nm": 2.8}, "mean_interband_ε2_from_800_to_2500_nm": 58}, "structure": {"cell": {"a": 5.595, "c": 4.358}, "sites": [["Ca", "1a", 0, 0, 0], ["Al", "2c", "1/3", "2/3", 0], ["Al", "3g", 0.5, 0, 0.5]], "relaxed_in": "r²SCAN", "starting_structure": "a calculated one from the Open Quantum Materials Database"}, "ground_state": {"method": "r²SCAN", "program": "dft", "energy_above_hull_meV_per_atom": 41, "magnetic_order": "none"}, "notes_on_the_results": {"notes": ["The free electrons' plasma energy is 6.71 eV (6.2 across c and 7.6 along c). The plasmon is given for light polarised along c, where the crystal conducts best. With the transitions between bands, the lowest plasmon lies at 13.70 eV, where that polarisation's ε₁ rises through zero and ε₂, with the free electrons' part, is 0.07.", "For light polarised along c, the ε₂ of the transitions between bands is already over 1 at 0.3 eV, the lowest energy that is looked at, so no onset is given. A clear window, in which it stays under 1 just above the plasmon, is looked for only where the plasmon lies under 5 eV.", "At 633 nm, by axis, ε is −11 + 28i across c and −25 + 20i along c. Depending on the polarisation, it reflects 67% across c and 80% along c, a contrast of 13 points.", "The absorption of a small sphere of it in water has no strong, clear peak between 0.5 and 5 eV, but rises to 79 μm² per μm³ by 5 eV. The sphere's plasmon needs ε₁ near −3.5 and a small ε₂."]}, "run_times": {"this_property": ["r²SCAN single point with independent-particle optics (6 atoms, 640 k-points, 54 bands, k·p interpolation between the k-points): 40 s on 4 vCPUs (Intel Xeon)."]}}